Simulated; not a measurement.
{"formula": "CrIr2Zn2", "space_group": "I4/mmm", "property": "optical response and colour of a metal", "method": {"name": "r²SCAN", "program": "dft", "known_error": "In our tests on 21 metals, its reflectance near 633 nm missed the measured one by 4 percentage points in the median, but by 19 to 28 in copper, TiN and AuAl₂, and in an earlier test by 38 in VN."}, "notes": ["The spectrum is that of independent particles, without local fields or spin–orbit coupling. The free electrons' damping isn't calculated, but taken as 0.1 eV. The transitions between bands are smeared by 0.1 eV, and their lifetimes, which would smooth peaks and dips, are left out.", "A reflectance is a flat surface's at normal incidence, and the colour is that of its mirror reflection in daylight. They and ε are means over polarisations. The film is free-standing and has that mean ε, and the sunlight is AM1.5G. The sphere is far smaller than the wavelength, and a value for a range is a mean over photon energy.", "These are the figures of the magnetic order that is given, and can change much with that order. The plasma energy and colour can be far off if the moments are false.", "The lowest plasmon is taken as the first energy at which ε₁ rises through zero with an ε₂ under 2, or under 5 if that zero is sharp. The strongest peak of energy loss can lie far higher. Over 8 eV ε₁ often grazes zero, so the plasmon can be many eV wide, and another zero could have counted. Its energy hasn't been tested against measurement.", "The remaining notes are on the crystal's structure and ground state.", "r²SCAN puts the magnetic metals Cr, Fe and Co too low in energy beside many of their compounds, so one that has been made can seem unstable, most of all where that element is among its competing phases.", "r²SCAN can give a metal moments that are too large, or that the real one lacks, and can choose the wrong order."], "caution": "The crystal's structure or ground state is in some doubt; see the notes after the results.", "structure": {"cell": {"a": 2.964, "c": 15.418}, "sites": [["Cr", "2a", 0, 0, 0], ["Ir", "4e", 0, 0, 0.3999], ["Zn", "4e", 0, 0, 0.2011]], "relaxed_in": "r²SCAN", "starting_structure": "a calculated one from the Alexandria database"}, "values": {"unscreened_plasma_energy_of_free_electrons_eV": 3.01, "least_unscreened_plasma_energy_over_polarisations_eV": 2.9, "polarisation_of_plasmon_and_onset": "none, as they are those of the mean ε", "lowest_plasmon_eV": 19.05, "interband_onset_eV": null, "reflectance_percent": {"450 nm": 58, "550 nm": 60, "633 nm": 61, "650 nm": 60}, "permittivity_at_633_nm": {"ε1": 17, "ε2": 40}, "interband_ε2": {"0.5 eV": 26, "0.75 eV": 16, "1 eV": 21, "1.25 eV": 27, "1.5 eV": 27, "2 eV": 40, "3 eV": 26, "5 eV": 8.9}, "colour_CIELAB": {"L*": 82, "a*": 0, "b*": 2, "C*": 2}, "sunlight_absorbed_by_an_opaque_piece_percent": 43, "daylight_through_a_10_nm_film_percent": 11, "width_of_hyperbolic_range_eV": 0.0, "absorption_of_a_small_sphere_in_water_um2_per_um3": {"400 to 700 nm": 8.1, "700 to 1350 nm": 2.4}, "mean_interband_ε2_from_800_to_2500_nm": 23}, "ground_state": {"method": "r²SCAN", "program": "dft", "energy_above_hull_meV_per_atom": 46, "magnetic_order": "antiferromagnetic"}, "notes_on_the_results": {"notes": ["The mean ε₁ first rises through zero at 0.55 eV, but with an ε₂ of 28 that is too damped to count as a plasmon. The lowest zero that is sharp, or has little loss, is the plasmon at 19.05 eV.", "Up to 8 eV, the mean ε₂ of the transitions between bands has a local peak of 40 at 2.0 eV. It is already over 1 at 0.3 eV, the lowest energy that is looked at, so no onset is given. A clear window, in which it stays under 1 just above the plasmon, is looked for only where the plasmon lies under 5 eV.", "At 633 nm, depending on the polarisation, it reflects 59% across c and 64% along c, a contrast of 5 points.", "The absorption of a small sphere of it in water has no strong, clear peak between 0.5 and 5 eV, but rises to 57 μm² per μm³ by 5 eV. The sphere's plasmon needs ε₁ near −3.5 and a small ε₂.", "From 2.30 eV to 3.10 eV, ε₁ is negative for one polarisation and positive for another, and that is the widest of several such stretches. But to count as hyperbolic it has to be larger in size than ε₂ in both, and no such range is 0.05 eV wide. Within that stretch it comes nearest at 2.56 eV, where ε is 3.8 + 27i across c and −5.1 + 32i along c.", "The remaining notes are on the crystal's structure and ground state.", "The crystal's relaxation moved far from the starting structure."]}, "run_times": {"this_property": ["r²SCAN single point with independent-particle optics (10 atoms, 672 k-points, 336-point k-mesh for the optics, 147 bands, k·p interpolation between the k-points, spin-polarised): 77 s on 16 vCPUs (AMD EPYC)."]}}